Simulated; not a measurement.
{"formula": "CaAl12Si4O27", "space_group": "P-3", "property": "lattice thermal conductivity", "of": {"temperature_K": 300}, "method": {"name": "the phonons' Boltzmann equation with three-phonon, four-phonon and isotope scattering, and wave-like tunnelling between branches, on forces from r²SCAN", "program": "The DFT code, phono3py 4.13 and FourPhonon 1.3, with our own scripts for the force constants", "known_error": "In our test of r²SCAN near 300 K on 44 crystals that are bonded in three dimensions, it lay typically 13% above single crystals' measured values and 50% above polycrystals', and one in ten was off by a factor of 2."}, "notes": ["The conductivity is a mean over directions, for the perfect lattice as it is at 0 K, whether or not that survives to this temperature.", "The force constants were fitted to the forces in 48 randomly displaced supercells, with Born charges found by perturbation theory with r²SCAN.", "The strongest bonds set the cubic forces' share, which says little of a loosely held atom.", "The carriers' medians are weighted by the heat that each mode carries, and that of the free path needn't be the product of the other two. These medians follow whichever modes still carry the heat, so more scattering can raise them.", "Branches are counted from the lowest at each wavevector.", "The phonons' mesh has 125 wavevectors, and a listed mode's share of the heat is that of all its equivalent wavevectors together. The modes nearest Γ also stand for the longer waves that the mesh misses, so their shares, and those of the lowest frequencies, depend on the mesh.", "Tunnelling between branches is in the conductivity, and is left out of the shares of the heat and of the medians.", "An element's sites are numbered in the order in which the structure lists them.", "Wavevectors q are in the reciprocal axes of the conventional cell.", "The remaining notes are on the crystal's structure and ground state.", "The measured crystal that matches it was made under high pressure, and may be only metastable at normal pressure.", "The gap in r²SCAN is typically 20 to 30% too narrow, by our tests."], "structure": {"cell": {"a": 7.232, "c": 8.61}, "sites": [["Ca", "1a", 0, 0, 0], ["Al", "6g", 0.0501, 0.2568, 0.3535], ["Al", "6g", 0.0859, 0.4532, 0.8652], ["Si", "2d", "1/3", "2/3", 0.1413], ["Si", "2d", "1/3", "2/3", 0.5535], ["O", "1b", 0, 0, 0.5], ["O", "2d", "1/3", "2/3", 0.7507], ["O", "6g", 0.045, 0.2252, 0.7587], ["O", "6g", 0.1039, 0.4918, 0.2383], ["O", "6g", 0.1551, 0.6984, 0.0008], ["O", "6g", 0.1648, 0.744, 0.5079]], "relaxed_in": "r²SCAN", "starting_structure": "a measured one from the Crystallography Open Database"}, "values": {"conductivity_W_per_m_K": 9.1, "conductivity_by_axis_W_per_m_K": {"a": 8.9, "b": 8.9, "c": 9.6}, "isotopically_pure_conductivity_W_per_m_K": 9.2, "conductivity_in_100_nm_grains_W_per_m_K": 6.3, "conductivity_by_axis_within_one_100_nm_grain_W_per_m_K": {"a": 6.4, "b": 6.4, "c": 6.2}, "frequency_below_which_heat_is_carried_in_100_nm_grains_cm-1": {"50%": 153, "90%": 374}, "percent_of_heat_by_the_lowest_three_branches_in_100_nm_grains": 43, "lattice_thermal_diffusivity_mm2_per_s": 3.1, "isochoric_heat_capacity_MJ_per_m3_K": 2.92, "heat_carriers": {"median_free_path_nm": 37, "median_speed_km_per_s": 5.5, "median_lifetime_ps": 7.0, "percent_of_heat_capacity_that_carries_half_the_heat": 0.46}, "frequency_below_which_heat_is_carried_cm-1": {"50%": 106, "90%": 308}, "percent_of_heat_by_frequency_cm-1": {"0 to 100": 44, "100 to 150": 19, "150 to 200": 15, "200 to 250": 8, "250 to 300": 3, "300 to 350": 3, "350 to 400": 2, "400 to 450": 2, "over 450": 4}, "percent_of_heat_by_branch": {"1": 16, "2": 27, "3": 16, "4": 3, "5": 3, "6": 4, "7 to 132": 30}, "modes_that_carry_the_most_heat": [{"branch": 2, "at": "q = (1/5, 0, 0)", "equivalent_wavevectors": 6, "frequency_cm-1": 63, "speed_km_per_s": 5.7, "lifetime_ps": 20, "percent_of_heat": 8.0}, {"branch": 3, "at": "q = (0, 0, 1/5)", "equivalent_wavevectors": 2, "frequency_cm-1": 80, "speed_km_per_s": 10, "lifetime_ps": 25, "percent_of_heat": 7.6}, {"branch": 3, "at": "q = (1/5, 0, 0)", "equivalent_wavevectors": 6, "frequency_cm-1": 106, "speed_km_per_s": 8.2, "lifetime_ps": 9.0, "percent_of_heat": 7.5}, {"branch": 2, "at": "q = (0, 1/5, 1/5)", "equivalent_wavevectors": 6, "frequency_cm-1": 79, "speed_km_per_s": 5.7, "lifetime_ps": 20, "percent_of_heat": 6.4}, {"branch": 2, "at": "q = (1/5, 0, 1/5)", "equivalent_wavevectors": 6, "frequency_cm-1": 79, "speed_km_per_s": 5.6, "lifetime_ps": 18, "percent_of_heat": 5.7}, {"branch": 1, "at": "q = (1/5, 0, 0)", "equivalent_wavevectors": 6, "frequency_cm-1": 62, "speed_km_per_s": 5.8, "lifetime_ps": 11, "percent_of_heat": 4.7}, {"branch": 1, "at": "q = (1/5, 0, 1/5)", "equivalent_wavevectors": 6, "frequency_cm-1": 78, "speed_km_per_s": 5.5, "lifetime_ps": 13, "percent_of_heat": 3.9}, {"branch": 1, "at": "q = (0, 1/5, 1/5)", "equivalent_wavevectors": 6, "frequency_cm-1": 76, "speed_km_per_s": 5.4, "lifetime_ps": 11, "percent_of_heat": 3.2}], "heat_capacity_weighted_anharmonic_linewidth_percent_of_frequency": 1.0, "cubic_forces_at_classical_thermal_displacements_percent_of_harmonic": 11, "four_phonon_percent_of_heat_carrying_phonons_scattering": 4, "tunnelling_percent_of_conductivity": 11}, "ground_state": {"method": "r²SCAN", "program": "dft", "energy_above_hull_meV_per_atom": 27, "magnetic_order": "none"}, "notes_on_the_results": {"notes": ["The conductivity would be 4% higher without four-phonon scattering, and unchanged in the relaxation-time approximation.", "Our own correction for the longest sound waves, which phono3py's mesh samples poorly, gives 17% of the conductivity.", "The grains' walls are taken to scatter every phonon. The conductivity in grains includes 1.1 W/(m K) of tunnelling, which was calculated again with the walls' scattering added to the modes' widths. The values by axis within one grain include tunnelling.", "Tunnelling isn't calculated again for the mean values without four-phonon scattering and with one isotope of each element, but is held at 1.0 W/(m K).", "By the fitted force constants, the lowest optical mode at Γ is 124 cm⁻¹, moving the atoms mostly perpendicular to c, with 89% of its kinetic energy on Ca; and the lowest mode of the waves that double the cell, at A, is 101 cm⁻¹, moving the atoms mostly perpendicular to c, with 31% of its kinetic energy on Ca, 31% on O (10% on O4 and 10% on O5) and 31% on Al (21% on Al2 and 10% on Al1). A mode can be low because its atoms are heavy, so these shares needn't show which atom is held most loosely.", "A separate calculation of its harmonic spectrum, by frozen waves, found no imaginary mode at its own wavevectors."]}, "run_times": {"this_property": ["Drawing of randomly displaced supercells: 5 s on 4 vCPUs (Intel Xeon).", "r²SCAN single point, 52 runs: from 10 s (132 atoms, 2 k-points) to 79 s (220 atoms, 6 k-points) on 16 vCPUs (AMD EPYC), summing to 24 min.", "r²SCAN DFPT permittivity and Born charges with their ground state (44 atoms, 24 k-points, further k-points of its own for the field's response): 20 s on 16 vCPUs (AMD EPYC).", "phono3py and FourPhonon, phonon Boltzmann transport with three-phonon scattering and randomly sampled four-phonon processes, after a fit of force constants to given forces (44 atoms, 125 three-phonon q-points): 20 min on 16 vCPUs (Intel Xeon).", "Together these used 12 vCPU-hours."]}}